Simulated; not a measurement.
{"formula": "Ba3ZnW2O9", "space_group": "C2", "property": "orbital make-up of the electronic states", "method": {"name": "r²SCAN+U (U = 3 eV on W), with Löwdin's projections of the states", "program": "our DFT code", "known_error": "In our tests on eleven compounds of Cr to Ni, VASP's U, which acts on other orbitals than our DFT code's, gave the d states 1 to 9 points more of the valence edge, in one made the lowest empty state another band's, and moved the d states' centre up by up to 0.4 eV and the anion's p down by up to 0.6 in the five where those were compared, while another choice of orbitals often changes a share by 10 to 60% of itself."}, "notes": ["Our DFT code projects the states on free atoms' orbitals, made orthogonal by Löwdin's method, and our own script averages over energy, so counts and shares are approximate.", "A shell's centre is the mean energy of the middle 80% of its filled states, over all its element's atoms, and its marks are the means around their 10% and 90% points. Its count includes its share of the bonds, so a formally empty shell has one too.", "What a shell has below the lowest energy that is counted, as in the 2s bands of N, O and F, is left out, so its count can be short.", "In our tests against measurement (in arXiv:1505.05245 and arXiv:2007.11150), r²SCAN put the d states of Zn and Cd 1.6 to 3.2 eV too high.", "Energies are from the valence-band top, and states are counted down to −12 eV, or −17 for Ba 5p and Zn 3d. A shell may have gaps between its marks, so its centre is a mean and needn't be a level. Weight in a distant band can pull a mark far out, and the centre too.", "The U lowers the filled states of the shell that it acts on and raises the empty ones, so these figures depend on its size.", "The shares of the highest filled and the lowest empty state are means over any states that are degenerate with them. Those within 0.3 eV can differ, since a flatter band nearby can outweigh that state.", "The rest of the states lies in shells that aren't named, such as most elements' outer s, or in no orbital, as between the atoms. Most metals' empty p shells aren't projected on, so their neighbours' counts and shares take in part of that weight.", "The empty d shell of Ba is projected on for the shares, and not for the counts.", "The d shell of Ba is wide enough to take in part of the neighbours' states, so its weight in the filled states can be too high.", "These states are calculated without spin–orbit coupling, which would split Ba 5p and W 5d.", "The remaining notes are on the crystal's structure and ground state.", "The gap in r²SCAN+U may be too narrow, but a U on Mo or W can also open a gap in a crystal that is really a metal.", "The magnetic orders were compared without spin–orbit coupling, which is strong on W, and can change which is lowest.", "r²SCAN+U can choose the wrong magnetic order, or give one to a crystal that really has none.", "A U can give moments to a compound with one d electron that really has none, as it does the metal SrVO₃, and VO₂, whose ions really pair.", "With a U, an order of the d orbitals can distort a crystal far more than it really does."], "caution": "The crystal's structure or ground state is in some doubt; see the notes after the results.", "values": {"filled_shells": {"Ba 5p": {"electrons_per_atom": 5.9, "centre_eV": -12.51, "lower_mark_eV": -12.8, "upper_mark_eV": -11.0}, "Zn 3d": {"electrons_per_atom": 9.9, "centre_eV": -6.4, "lower_mark_eV": -7.2, "upper_mark_eV": -4.2}, "W 5d": {"electrons_per_atom": 3.3, "centre_eV": -5.22, "lower_mark_eV": -7.3, "upper_mark_eV": -0.6}, "O 2p": {"electrons_per_atom": 5.1, "centre_eV": -4.26, "lower_mark_eV": -6.9, "upper_mark_eV": -2.6}}, "shares_within_0.3_eV_of_the_valence_band_top_percent": {"W 5d": 52, "O 2p": 41, "Ba 5d": 4, "the rest": 3}, "shares_within_0.3_eV_of_the_conduction_band_bottom_percent": {"W 5d": 69, "O 2p": 22, "Ba 5d": 6, "the rest": 4}, "shares_of_the_highest_filled_state_percent": {"W 5d": 49, "O 2p": 46, "Ba 5d": 2, "the rest": 3}, "shares_of_the_lowest_empty_state_percent": {"W 5d": 70, "O 2p": 19, "Ba 5d": 7, "the rest": 4}}, "structure": {"cell": {"a": 10.057, "b": 5.728, "c": 7.068, "beta": 90.81}, "sites": [["Ba", "2a", 0, 0, 0], ["Ba", "4c", 0.1667, 0.5058, 0.3411], ["Zn", "2b", 0, 0.9978, 0.5], ["W", "4c", 0.166, 0.5041, 0.8288], ["O", "2a", 0, 0.503, 0], ["O", "4c", 0.0869, 0.7494, 0.676], ["O", "4c", 0.0879, 0.2665, 0.6823], ["O", "4c", 0.1724, 0.0101, 0.3259], ["O", "4c", 0.2471, 0.7336, 0.0018]], "relaxed_in": "r²SCAN+U (U = 3 eV on W)", "starting_structure": "a calculated one from the Alexandria database"}, "ground_state": {"method": "r²SCAN+U", "program": "our DFT code", "energy_above_hull_meV_per_atom": 46, "magnetic_order": "antiferromagnetic"}, "notes_on_the_results": {"notes": ["The highest energy at which Ba 5p holds most of the states is −12.14 eV, and the next band begins 4.10 eV above that.", "The remaining notes are on the crystal's structure and ground state.", "The crystal's relaxation began in space group P-3m1 with 15 atoms in the primitive cell, and didn't keep that symmetry.", "The lowest calculated mixture of competing phases rests on the fitted energy of W, with which that metal's compounds are usually off by 0.1 eV for each of its atoms, and seldom by over 0.3. Alloys and other metal-rich compounds of W are left out in r²SCAN+U, and one of them might lower the mixture.", "The electrons with a U may settle in several states, and this is the lowest that a search found in this cell."]}, "run_times": {"this_property": ["Our DFT code, r²SCAN+U single point with density of states, 2 runs (30 atoms, 60 k-points, 480-point k-mesh for the density of states, spin-polarised): 8.7 to 8.8 min each on 16 vCPUs (AMD EPYC).", "Of these, the runs added for the analysis of the shells (methods run: r²SCAN+U) used 2.3 vCPU-hours.", "Of these, the runs added for the analysis of the band edges (methods run: r²SCAN+U) used 2.3 vCPU-hours.", "A calculation may also rest on runs that weren't added for it."]}}